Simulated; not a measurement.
{"formula": "Mg4P6ON12", "space_group": "I-43m", "property": "refractive index and optical absorption", "method": {"name": "r²SCAN by independent particles, moved to HSE06's gap, without excitons, local fields, phonons or spin–orbit coupling", "program": "dft", "known_error": "In our tests on 54 crystals with direct gaps over 1.2 eV, it missed the refractive index measured below the gap by 3% on average, while Abbe numbers were about a quarter too high, and absorption near the edge was often only half the measured."}, "notes": ["The remaining notes are on the crystal's structure and ground state.", "The gap in r²SCAN is typically 20 to 30% too narrow, by our tests."], "structure": {"cell": {"a": 8.091}, "sites": [["Mg", "8c", 0.1487, 0.1487, 0.1487], ["P", "12d", 0.25, 0.5, 0], ["O", "2a", 0, 0, 0], ["N", "24g", 0.139, 0.139, 0.4056]], "relaxed_in": "r²SCAN", "starting_structure": "a guess, made by putting other elements into another crystal's structure, and relaxing or resizing it with learned potentials"}, "values": {"refractive_index_at_long_wavelengths": 1.88, "electronic_permittivity": 3.53, "refractive_index_at_589_nm": 1.9, "abbe_number": 50, "onset_of_direct_absorption_at_1_per_μm_eV": 6.01, "onset_above_band_gap_eV": 0.71, "onset_of_direct_absorption_at_10_per_μm_eV": 6.79, "direct_absorption_at_589_nm_per_μm": 0, "efficiency_of_an_ideal_solar_cell_0.5_μm_thick_by_direct_absorption_percent": 0.0}, "ground_state": {"method": "r²SCAN", "program": "dft", "energy_above_hull_meV_per_atom": 0, "magnetic_order": "none"}, "notes_on_the_results": {"notes": ["Every transition is moved up by 0.92 eV, which makes the least direct gap 5.56 eV, as in HSE06. The band gap in HSE06 is 5.31 eV, and without phonons nothing is absorbed between the two.", "The transition across r²SCAN's least direct gap, at Γ, is forbidden or nearly so: its Kane energy 2|p|²/m is under 0.01 eV. The first transition at that point whose mean Kane energy is 1 eV or more lies 1.21 eV higher.", "Direct absorption that is under 1 per μm, but can still matter in a thick piece, begins at the least direct gap of 5.56 eV.", "Up to 13 eV, the mean ε₂, smoothed, has 5 peaks, of which the lowest in energy and the most prominent are 1.6 at 7.0 eV, 3.0 at 7.7 eV, 6.2 at 8.6 eV and 6.1 at 10.4 eV.", "The onsets share the error of HSE06's gap. In our tests on crystals other than halides to which it gave 4 to 6 eV, HSE06 missed 14 measured band gaps by 0.4 eV on average, nearly always too narrow, and 28 edges of absorption by as much, either way."]}, "run_times": {"this_property": ["HSE06 single point with band energies (23 atoms, 3×3×3 k-mesh, bands at 5 k-points): 32 s on 16 vCPUs (AMD EPYC).", "r²SCAN single point with independent-particle optics, 2 runs (23 atoms, 4×4×4 k-mesh): 16 s (1 k-point for the optics, 41 empty bands) and 3.1 min (61 empty bands) on 4 vCPUs.", "Together these used 22 vCPU-minutes."]}}